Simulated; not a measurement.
{"series": "Interstitials at the 30° Shockley partial (B core) in BP", "what_changes": "the defect", "about": "These values are gathered from the members' own records, and the series may have further members that aren't given here. A pair of members is compared in the methods that have both. The methods disagree on it if two put it in opposite orders, each by more than any stated margin, and it's otherwise too close to tell if one is within that margin. Signs are counted likewise. A percentage is null where the mean size is within the margin. Agreement between methods doesn't show that they're right.", "quantities": [{"quantity": "the binding energy at the best place found, with the Fermi level at mid-gap unless a note says otherwise, in eV (positive for attraction)", "methods_and_checks": ["Plane-wave PAW DFT, on periodic arrays of dislocations 1 to 4 nm apart. r²SCAN relaxed the structures, and the other methods are single points. This kind of calculation missed its small check against measurements. In Si, r²SCAN binds neutral O 44% and neutral B 90% more strongly than measured, and neutral Au 53% more weakly, though measurements average over sites. A weaker check of sites, mostly against images of nitride alloys, passed with 9 of 10: in eight cases in GaN, AlN and diamond (four from one experiment) r²SCAN puts the solute on the observed side of the core, as its size alone would, and in GaN it picks the dislocation that gathers more Al, but not the one that gathers more Mg. Binding energies in other hosts, and the charge levels, are unchecked."], "members": [{"member": "H", "note": "Its charge is +1 at the core and 0 in the perfect crystal. Its record lists doubts.", "r²SCAN": 2.45, "HSE06": 2.55, "dielectric-dependent r²SCAN hybrid": 2.53}, {"member": "Li", "note": "Its charge is +1 at the core and +1 in the perfect crystal. Its record lists doubts.", "r²SCAN": 1.31, "HSE06": 1.31, "dielectric-dependent r²SCAN hybrid": 1.33}, {"member": "Be", "note": "Its charge is 0 at the core and +2 in the perfect crystal. Its record lists doubts.", "r²SCAN": 1.3, "HSE06": 1.14, "dielectric-dependent r²SCAN hybrid": 1.31}, {"member": "O", "r²SCAN": 1.94, "HSE06": 1.93, "dielectric-dependent r²SCAN hybrid": 1.96}, {"member": "F", "note": "Its charge is +1 at the core and +1 in the perfect crystal. Its record lists doubts.", "r²SCAN": 2.81, "HSE06": 2.78, "dielectric-dependent r²SCAN hybrid": 2.87}, {"member": "Ni", "r²SCAN": 1.08, "HSE06": 1.08, "dielectric-dependent r²SCAN hybrid": 1.11}, {"member": "Cu", "note": "Its charge is +1 at the core and +1 in the perfect crystal. Its record lists doubts.", "r²SCAN": 1.9, "HSE06": 2.04, "dielectric-dependent r²SCAN hybrid": 1.95}], "agreement": {"margin": 0.03, "all methods": {"on_each_member's_sign": {"agree": 7, "disagree": 0}, "on_each_pair's_order": {"agree": 19, "disagree": 1, "too_close_to_tell": 1}}, "HSE06 against r²SCAN": {"on_each_member's_sign": {"agree": 7, "disagree": 0}, "on_each_pair's_order": {"agree": 19, "disagree": 1, "too_close_to_tell": 1}, "mean_difference": 0.00571, "mean_absolute_difference_as_percent_of_the_mean_size": 3.4, "mean_absolute_difference_in_changes_between_members_as_percent_of_their_mean_size": 14.4}, "dielectric-dependent r²SCAN hybrid against r²SCAN": {"on_each_member's_sign": {"agree": 7, "disagree": 0}, "on_each_pair's_order": {"agree": 19, "disagree": 0, "too_close_to_tell": 2}, "mean_difference": 0.0386, "mean_absolute_difference_as_percent_of_the_mean_size": 2.1, "mean_absolute_difference_in_changes_between_members_as_percent_of_their_mean_size": 3.9}}}]}